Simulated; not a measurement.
{"formula": "Cs2CdCr4O14·2H2O", "space_group": "P-1", "property": "band gap under pressure", "method": {"name": "r²SCAN, from cells of slightly less and more volume with the shape and atoms relaxed, at 0 K", "program": "dft", "known_error": "In our tests of r²SCAN on nine mostly stiff crystals without moments, the gap's dE/d ln V was on average 1.0 eV from the measured one and its dE/dP 7 meV per GPa, though a soft crystal's error per GPa can be many times that."}, "notes": ["The remaining notes are on the crystal's structure and ground state.", "In a chromate or an alkali metal's vanadate, the gap in r²SCAN can be too wide, as four were by 15 to 23% in our tests."], "caution": "Some of these results are doubtful; see the notes after them.", "values": {"gap_slope_with_pressure_meV_per_GPa": -32.5, "gap_slope_with_log_volume_eV": 0.72, "least_direct_gap_slope_with_log_volume_eV": 0.8, "hydrostatic_bulk_modulus_GPa": 22.1}, "structure": {"cell": {"a": 7.542, "b": 7.968, "c": 8.042, "alpha": 90.99, "beta": 117.77, "gamma": 97.03}, "sites": [["Cs", "2i", 0.2647, 0.6679, 0.7422], ["Cd", "1a", 0, 0, 0], ["Cr", "2i", 0.262, 0.1724, 0.4944], ["Cr", "2i", 0.2894, 0.6496, 0.2436], ["O", "2i", 0.111, 0.5731, 0.2856], ["O", "2i", 0.1036, 0.1596, 0.2698], ["O", "2i", 0.1709, 0.267, 0.6101], ["O", "2i", 0.2257, 0.1879, 0.9572], ["O", "2i", 0.2344, 0.8151, 0.1246], ["O", "2i", 0.3026, 0.9897, 0.5651], ["O", "2i", 0.3356, 0.51, 0.1261], ["O", "2i", 0.5067, 0.7072, 0.4637], ["H", "2i", 0.1924, 0.2082, 0.8264], ["H", "2i", 0.2414, 0.3004, 0.0181]], "relaxed_in": "r²SCAN", "starting_structure": "a calculated one from the Materials Project"}, "ground_state": {"method": "r²SCAN", "program": "dft", "energy_above_hull_meV_per_atom": 0, "band_gap_eV": 2.98, "magnetic_order": "none"}, "notes_on_the_results": {"notes": ["With 2% less and more volume (steps of 0.02 in ln V), and the shape and atoms relaxed, the pressure changes by +0.47 and −0.42 GPa, which is a bulk modulus of 22.1 GPa. Each 1% of volume changes a by 0.54%, b by 0.35% and c by 0.23%, and the angles too.", "The r²SCAN gap changes by −15 meV when squeezed and by +13 meV when stretched, so dE/d ln V is 0.72 eV and dE/dP is −32.5 meV per GPa.", "The least direct gap changes by −17 meV when squeezed and by +15 meV when stretched, so its dE/d ln V is 0.80 eV and its dE/dP is −36.4 meV per GPa.", "A slope of under 1 eV in the volume is within the method's error, so even its sign is unsure."]}, "run_times": {"this_property": ["r²SCAN relaxation in a fixed cell, 11 runs (27 atoms, 120 k-points): from 32 s (4 steps) to 87 s (7 steps) on 16 vCPUs (AMD EPYC), summing to 11 min.", "r²SCAN single point with band energies, 3 runs (27 atoms, 3×3×3 k-mesh, bands at 50 k-points): 10 to 13 s each on 16 vCPUs (AMD EPYC), summing to 36 s.", "Together these used 3.0 vCPU-hours."]}}